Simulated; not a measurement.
{"formula": "Ba6NiAg", "space_group": "P-31c", "property": "orbital make-up of the electronic states", "method": {"name": "r²SCAN, with Löwdin's projections of the states", "program": "our DFT code", "known_error": "In our tests on 61 crystals, our DFT code and VASP agreed within 0.05 eV on a centre and 1 point on a share nine times in ten, but another choice of orbitals often changes a share by 10 to 60% of itself, and typically moves a centre by 0.1 eV, or by 0.3 for an early metal's d and 0.7 for a metal's p."}, "notes": ["Our DFT code projects the states on free atoms' orbitals, made orthogonal by Löwdin's method, and our own script averages over energy, so counts and shares are approximate.", "A shell's centre is the mean energy of the middle 80% of its filled states, over all its element's atoms, and its marks are the means around their 10% and 90% points. Its count includes its share of the bonds, so a formally empty shell has one too.", "Energies are from the Fermi level, and states are counted down to −12 eV, or −17 for Ba 5p. A shell may have gaps between its marks, so its centre is a mean and needn't be a level. Weight in a distant band can pull a mark far out, and the centre too.", "Densities of states are of both spins, and are converged to about 5%, except beside narrow peaks and in dips. Those at the Fermi level are averaged over about 0.1 eV, so beside a steep edge they take in its tail.", "The rest of the states lies in shells that aren't named, such as most elements' outer s, or in no orbital, as between the atoms. Most metals' empty p shells aren't projected on, so their neighbours' counts and shares take in part of that weight.", "The empty d shell of Ba is projected on for the shares, and not for the counts.", "The d shell of Ba is wide enough to take in part of the neighbours' states, so its weight at the Fermi level can be too high.", "These states are calculated without spin–orbit coupling, which would split Ba 5p.", "The remaining notes are on the crystal's structure and ground state.", "r²SCAN can give a metal moments that are too large, or that the real one lacks, and can choose the wrong order."], "caution": "The crystal's structure or ground state is in some doubt; see the notes after the results.", "structure": {"cell": {"a": 7.954, "c": 15.245}, "sites": [["Ba", "12i", 0.0005, 0.319, 0.6194], ["Ni", "2b", 0, 0, 0], ["Ag", "2c", "1/3", "2/3", 0.25]], "relaxed_in": "r²SCAN", "starting_structure": "a calculated one from the Alexandria database"}, "values": {"filled_shells": {"Ba 5p": {"electrons_per_atom": 6.0, "centre_eV": -14.55, "lower_mark_eV": -14.7, "upper_mark_eV": -14.4}, "Ni 3d": {"electrons_per_atom": 9.2, "centre_eV": -1.5, "lower_mark_eV": -1.7, "upper_mark_eV": -1.3}, "Ag 4d": {"electrons_per_atom": 9.9, "centre_eV": -5.09, "lower_mark_eV": -5.1, "upper_mark_eV": -5.0}}, "states_at_the_fermi_level_per_eV_per_atom": 0.7, "mean_states_per_eV_per_atom_in_ranges_from_the_fermi_level": {"−1.5 to 0 eV": 1.18, "−0.3 to 0 eV": 0.74, "0 to 0.3 eV": 0.84, "0 to 1.5 eV": 1.65}, "shares_at_the_fermi_level_percent": {"Ba 5d": 72, "Ni 3d": 2, "the rest": 25}, "states_at_the_fermi_level_per_eV_per_atom_of_its_element": {"Ba 5d": 0.68, "Ni 3d": 0.14, "Ag 4d": 0.015}}, "ground_state": {"method": "r²SCAN", "program": "our DFT code", "energy_above_hull_meV_per_atom": 32, "magnetic_order": "ferrimagnetic", "kind_of_order_is_decided_in_this_method": false}, "notes_on_the_results": {"notes": ["Within 1.5 eV of the Fermi level the density of states, per eV and atom and averaged over about 0.1 eV, is highest (4.01) at −1.45 eV. It stays above half of that from −1.68 to −1.32 eV, which reaches beyond those 1.5 eV. Within 1.5 eV of the Fermi level it is lowest (0.70) at the Fermi level.", "The remaining notes are on the crystal's structure and ground state.", "In its magnetic order, a distortion shifts atoms by up to 0.02 Å, which is averaged out in the structure that is given."]}, "run_times": {"this_property": ["Our DFT code, r²SCAN single point with density of states, 2 runs (32 atoms, 75 k-points, 300-point k-mesh for the density of states, spin-polarised): 47 to 53 min each on 16 vCPUs (AMD EPYC).", "Our DFT code, r²SCAN single point with density of states, 4 runs (32 atoms, 300-point k-mesh for the density of states, spin-polarised): from 42 min to 1.9 h (both of those: 192 k-points) on 32 vCPUs, summing to 4.1 h.", "Our DFT code, r²SCAN single point with density of states, with its SCF unconverged, 2 runs (32 atoms, 192 k-points, 300-point k-mesh for the density of states, spin-polarised): 79 to 80 min each on 16 vCPUs (AMD EPYC).", "Together these used 201 vCPU-hours.", "Of these, the runs added for the analysis of the shells (methods run: r²SCAN) used 79 vCPU-hours.", "Of these, the runs added for the analysis of the Fermi level (methods run: r²SCAN) used 122 vCPU-hours.", "A calculation may also rest on runs that weren't added for it."]}}